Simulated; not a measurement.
{"stack_from_the_bottom_up": "Ta-terminated rock-salt TaN(111) | RuAl(110)", "subject": "The electrical resistance and the adhesion of a clean, sharp join of two conductors, as at the floor of a via in a chip's wiring.", "series": ["Sharp joins of RuAl and rock-salt TaN (what changes is their faces or their orientation, and with those the strains of the match)", "Sharp joins with Ta-terminated rock-salt TaN(111) (what changes is the other conductor, and with it the match of the lattices)", "Sharp joins with RuAl(110) (what changes is the other conductor, and with it the match of the lattices)"], "method": {"structure": "Plane-wave PAW r²SCAN in our DFT code, at 0 K, with a smooth cutoff centred on 510 eV and no spin–orbit coupling. The slab has 176 atoms and 101 Å², with vacuum beyond it and a dipole correction. Its crystals share one plane lattice, at which each bulk was relaxed along the normal. Each lead's outer planes keep that bulk's spacing, and the upper ones move as one block. The rest was relaxed with 8 k-points in the plane and 0.2 eV of Gaussian smearing, without spin.", "search": "The learned potentials PET-MAD-XS and PET-MAD proposed forms, in 360 relaxations and short anneals. Those varied each crystal's translation and twin, and the number of each lead's atoms at its face (by whole formula units), which come from or go to its bulk. 2 of 2 independent searches ended within 0.01 J/m² of PET-MAD's lowest. r²SCAN relaxed 5 forms, and the lowest that kept both leads' crystals whole is given, whose start PET-MAD had put 0.08 J/m² over its own. The faces, their terminations and orientation, and the repeat were chosen, and not searched. The interfaces were kept sharp, so mixing and reaction weren't tried. A separate search, which let N move, follows the structure.", "resistance": "Landauer transmission at zero bias between two semi-infinite perfect crystals, from plane-wave PAW DFT in our DFT code, in r²SCAN, PBEsol and LAK (the meta-GGA of Lebeda, Aschebrock and Kümmel), all on one structure. The junction's potential comes from a slab of 364 atoms, with about 15 Å or more of each crystal, k-points that span 38 Å or more, a Gaussian smearing of 0.1 eV and no search for lower electronic states. Each crystal's potential comes from a bulk run of its own. The plane waves fade out smoothly around 510 eV in r²SCAN, 480 eV in PBEsol and 570 eV in LAK. The conductance per area, G, is averaged over the electrons' energies at 300 K, with the atoms at rest, and is summed over 50 inequivalent k-points in r²SCAN, on a fixed mesh of 16×6. With G₁ and G₂ the perfect crystals' ballistic conductances, the specific resistance is 1/G − (1/G₁ + 1/G₂)/2, a formula that takes the arriving electrons' directions to be randomised. 1 fΩ m² is 10⁻¹⁵ Ω m².", "adhesion": "The work of adhesion parts two materials. A bare lead is left with a perfect, pure face, for which any atoms come from or go to its bulk. Each half keeps the stack's plane lattice, and was shaken and relaxed by r²SCAN, with no search for reconstructions. The energies are single points with 20 k-points and 0.15 eV of smearing, extrapolated to none, each with a search for lower electronic states, which tries other magnetic orders in r²SCAN only. PBEsol and RPBE use r²SCAN's structures, scaled evenly to their own mean volume of the two leads."}, "checks_and_errors": {"resistance": "This method missed its lab check. On sharp joins of 27 pairs of elemental metals, the main method differed from the resistances measured in cold, mostly sputtered multilayers by a factor of 1.8 on average, with 16 too high, and several off by over threefold. A magnet counted by a quarter of the sum of its two spins' resistances. Without the 4 pairs that mix most in those samples the mean factor was 1.6. Where two pairs' measurements differ by over 75%, it ordered them rightly 83% of the time. Through a layer of h-BN it was many orders of magnitude under the one measurement, whose transferred sheet may not have been in clean contact. We found no usable measurement for a conducting liner, a residue or a compound's join. As a second code, SIESTA with TBtrans repeated 88 of our smaller junctions in PBEsol, on the same structures and by the same formula. Of those, 53 had a liner or residue, and 81 were drawn at random. It gave no result on 2 more. It hadn't finished 2 more. Our DFT code's whole resistance differed from SIESTA's by a median 1.9%, and by at most 17%.", "adhesion": "Works of adhesion missed our lab check, on 12 similar pairs, nearly all with Cu. Clean cells at 0 K differed from the measurements, most of which were made hot, by 99% of their size on average (10 too high).", "our_tests_of_these_stacks": "In 12 stacks, longer leads with refined k-points moved the resistance by under 4%, but by 9% through graphene. In eight, denser k-points moved the work by under 1%. Relaxing 4 Å more of each lead moved the work by up to 3%, and the resistance by up to 4% in six joins and by 5, 9 and 21% through three crystalline films. In 12 joins drawn at random, a search of twice the effort from another seed found a form over 0.01 J/m² lower once, by 0.02 J/m². Another orientation can change both values far more. ", "limits": "A real join is often rough, mixed or contaminated. A small repeat has no widely spaced misfit dislocations, and fixes the crystals' orientation and strain. Rock-salt TaN is an exception to that test of the relaxed depth. The given work keeps TaN's Ta face ideal, both in the stack and bare, though the bare face is only a local minimum. "}, "layers_in_r²SCAN": {"lower TaN": {"crystal": "rock salt", "surface_cells": 12, "principal_strains_in_the_plane_percent": [2.2, -2.0], "strain_along_the_normal_percent": -0.2}, "upper RuAl": {"crystal": "CsCl type", "surface_cells": 8, "principal_strains_in_the_plane_percent": [2.1, -2.1], "strain_along_the_normal_percent": -0.2, "least_angle_between_its_closest_rows_of_metal_atoms_and_those_of_the_crystal_below_deg": 8}, "atoms_added_to_the_lower_and_the_upper_lead's_perfect_face": [0, 0]}, "resistance": {"by_method": {"r²SCAN": {"conductance_per_fOhm_m2": 0.2968, "perfect_crystal's_ballistic_conductance_per_fOhm_m2": {"lower TaN": 1.68, "upper RuAl": 1.36}, "percent_of_channels_reflected": {"lower TaN": 82.3, "upper RuAl": 78.1}, "percent_that_must_reflect_for_want_of_a_channel_at_the_same_wavevector_of_this_cell": {"lower TaN": 20.0, "upper RuAl": 1.0}, "change_in_the_resistance_on_every_other_k_point_percent": -1.1}, "PBEsol": {"conductance_per_fOhm_m2": 0.3252, "perfect_crystal's_ballistic_conductance_per_fOhm_m2": {"lower TaN": 1.68, "upper RuAl": 1.37}, "percent_of_channels_reflected": {"lower TaN": 80.6, "upper RuAl": 76.2}, "percent_that_must_reflect_for_want_of_a_channel_at_the_same_wavevector_of_this_cell": {"lower TaN": 20.0, "upper RuAl": 2.0}, "change_in_the_resistance_on_every_other_k_point_percent": -1.5}, "LAK": {"conductance_per_fOhm_m2": 0.2782, "perfect_crystal's_ballistic_conductance_per_fOhm_m2": {"lower TaN": 1.67, "upper RuAl": 1.35}, "percent_of_channels_reflected": {"lower TaN": 83.3, "upper RuAl": 79.4}, "percent_that_must_reflect_for_want_of_a_channel_at_the_same_wavevector_of_this_cell": {"lower TaN": 20.0, "upper RuAl": 1.0}, "change_in_the_resistance_on_every_other_k_point_percent": -0.9}, "PBEsol+SOC": {"no_result": "It ran out of memory."}}, "range_across_methods_as_percent_of_their_mean": 19.1, "what_it_adds_to_a_via_of_10_by_10_nm_in_r²SCAN_ohm": 27.0, "specific_resistance_if_the_join_scattered_every_electron_at_random_from_r²SCAN's_leads_fOhm_m2": 0.667, "from_a_separate_search_with_only_the_TaN's_outer_two_planes_free": {"form": "It's that search's lowest form with whole leads, and its interface may differ from the given form's.", "atoms_added_to_the_lower_and_the_upper_lead's_perfect_face": [0, 0]}}, "adhesion": {"lower TaN | upper RuAl": {"work_of_adhesion_J_m2": {"r²SCAN": 5.17, "PBEsol": 5.3, "RPBE": 4.44}, "work_functions_of_the_parted_faces_in_r²SCAN_eV": {"lower half": 4.77, "upper half": 4.81}}}, "other_low_forms": [{"r²SCAN_energy_over_the_given_form_J_m2": 0.006, "doubts": ["Some of these results are doubtful; see the notes after them."], "notes_on_the_results": {"doubts": ["In r²SCAN: a crystal's potential in the slab strays from its bulk's by over 0.15 eV somewhere, so the slab may be too short."]}}], "with_copper_for_comparison": {"Ta-terminated rock-salt TaN(111) | Cu(111)": {"work_of_adhesion_J_m2": {"r²SCAN": 3.99, "PBEsol": 4.25, "RPBE": 3.27}, "notes": ["These values are for the TaN's ideal Ta face. The lowest form that we found with N moved out from beneath such a face (2 N, where each plane has 9 sites) is 0.26 J/m² lower in r²SCAN (6% of that interface's work). Its resistance in fΩ m² is 1.72 in r²SCAN, 1.6 in PBEsol and 1.77 in LAK. Parting that form where it has such N takes 3.04 J/m² in r²SCAN, counted to bare TaN that keeps the moved N, and not to the ideal bare face, which mostly lies higher.", "It's that search's lowest form with whole leads, and its interface may differ from the given form's."]}, "Cu(111) | RuAl(110)": {"work_of_adhesion_J_m2": {"r²SCAN": 3.15, "PBEsol": 3.33, "RPBE": 2.43}, "notes": ["r²SCAN's resistance is with spin, and with moments of up to 0.3 μB at or near the join. Without spin the same structure has 1.02 fΩ m² (4% less). PBEsol and LDA lost those moments, which may be an artefact of r²SCAN, so the value without spin is the one to compare across methods."]}}, "bonds_and_charges_in_r²SCAN": {"lower TaN | upper RuAl": {"spacing_of_the_two_first_layers_A": 2.27, "their_ranges_of_heights_A": [0.1, 0.38], "pairs_of_the_two_materials": {"N-Al": {"shortest_A": 3.57}, "N-Ru": {"shortest_A": 3.53}, "Ta-Al": {"shortest_A": 2.76, "within_3.19_A": {"per_nm2": 15.9, "mean_A": 2.95}}, "Ta-Ru": {"shortest_A": 2.49, "within_3.48_A": {"per_nm2": 24.8, "mean_A": 2.92}}}, "atoms_at_the_interface": {"lower TaN": {"Ta": {"atoms": 12, "mean_bader_charge_e": 1.25, "mean_hirshfeld_moment_muB": 0.0}}, "upper RuAl": {"Ru": {"atoms": 8, "mean_bader_charge_e": -2.05, "mean_hirshfeld_moment_muB": 0.01}, "Al": {"atoms": 8, "mean_bader_charge_e": 1.92, "mean_hirshfeld_moment_muB": 0.0}}}}, "the leads' deeper relaxed planes": {"lower TaN": {"N": {"atoms": 24, "mean_bader_charge_e": -1.83, "mean_hirshfeld_moment_muB": 0.0}, "Ta": {"atoms": 24, "mean_bader_charge_e": 1.81, "mean_hirshfeld_moment_muB": 0.0}}, "upper RuAl": {"Ru": {"atoms": 16, "mean_bader_charge_e": -2.29, "mean_hirshfeld_moment_muB": 0.07}, "Al": {"atoms": 16, "mean_bader_charge_e": 2.09, "mean_hirshfeld_moment_muB": 0.0}}}, "net_bader_charge_e_per_nm2": {"lower TaN": 4.2, "upper RuAl": -4.2}}, "notes": ["These values are for the TaN's ideal Ta face. The lowest form that we found with N moved out from beneath such a face (2 N, where each plane has 12 sites) is 0.04 J/m² lower in r²SCAN (0.8% of that interface's work). Its resistance in fΩ m² is 2.56 in r²SCAN, 2.34 in PBEsol and 2.76 in LAK. Parting that form where it has such N takes 4.49 J/m² in r²SCAN, counted to bare TaN that keeps the moved N, and not to the ideal bare face, which mostly lies higher.", "In r²SCAN, PBEsol and LAK: a crystal's potential in the slab strays from its bulk's by over 0.15 eV somewhere, so the slab may be too short.", "r²SCAN found moments of up to 0.4 μB in the stack and 0.4 μB in the upper half, counting the slab's far faces. The other methods' single points lost them, so those moments may be an artefact of r²SCAN."], "structure": {"about": "The relaxed slab. Its first 36 atoms and its next 32 are perfect crystal, which the lower and the upper lead continue.", "cell_A": [[6.0919, 0.0, 0.0], [0.0, 16.5144, 0.0], [0.0, 0.0, 33.0]], "atoms_A": [["N", 1.523, 2.573, 9.034], ["N", 0.0, 5.325, 9.034], ["N", 4.569, 8.077, 9.034], ["N", 3.046, 10.83, 9.034], ["N", 1.523, 13.582, 9.034], ["N", 0.0, 16.335, 9.034], ["N", 4.569, 2.573, 9.034], ["N", 3.046, 5.325, 9.034], ["N", 1.523, 8.077, 9.034], ["N", 0.0, 10.83, 9.034], ["N", 4.569, 13.582, 9.034], ["N", 3.046, 16.335, 9.034], ["Ta", 0.0, 1.625, 7.767], ["Ta", 4.569, 4.377, 7.767], ["Ta", 3.046, 7.13, 7.767], ["Ta", 1.523, 9.882, 7.767], ["Ta", 0.0, 12.635, 7.767], ["Ta", 4.569, 15.387, 7.767], ["Ta", 3.046, 1.625, 7.767], ["Ta", 1.523, 4.377, 7.767], ["Ta", 0.0, 7.13, 7.767], ["Ta", 4.569, 9.882, 7.767], ["Ta", 3.046, 12.635, 7.767], ["Ta", 1.523, 15.387, 7.767], ["N", 0.0, 3.43, 6.5], ["N", 4.569, 6.182, 6.5], ["N", 3.046, 8.935, 6.5], ["N", 1.523, 11.687, 6.5], ["N", 0.0, 14.44, 6.5], ["N", 4.569, 0.678, 6.5], ["N", 3.046, 3.43, 6.5], ["N", 1.523, 6.182, 6.5], ["N", 0.0, 8.935, 6.5], ["N", 4.569, 11.687, 6.5], ["N", 3.046, 14.44, 6.5], ["N", 1.523, 0.678, 6.5], ["Ru", 0.759, 1.179, 24.091], ["Ru", 0.759, 5.308, 24.091], ["Ru", 0.759, 9.436, 24.091], ["Ru", 0.759, 13.565, 24.091], ["Ru", 3.805, 1.179, 24.091], ["Ru", 3.805, 5.308, 24.091], ["Ru", 3.805, 9.436, 24.091], ["Ru", 3.805, 13.565, 24.091], ["Al", 2.282, 3.243, 24.091], ["Al", 2.282, 7.372, 24.091], ["Al", 2.282, 11.5, 24.091], ["Al", 2.282, 15.629, 24.091], ["Al", 5.328, 3.243, 24.091], ["Al", 5.328, 7.372, 24.091], ["Al", 5.328, 11.5, 24.091], ["Al", 5.328, 15.629, 24.091], ["Ru", 0.759, 3.243, 26.196], ["Ru", 0.759, 7.372, 26.196], ["Ru", 0.759, 11.5, 26.196], ["Ru", 0.759, 15.629, 26.196], ["Ru", 3.805, 3.243, 26.196], ["Ru", 3.805, 7.372, 26.196], ["Ru", 3.805, 11.5, 26.196], ["Ru", 3.805, 15.629, 26.196], ["Al", 2.282, 5.308, 26.196], ["Al", 2.282, 9.436, 26.196], ["Al", 2.282, 13.565, 26.196], ["Al", 2.282, 1.179, 26.196], ["Al", 5.328, 5.308, 26.196], ["Al", 5.328, 9.436, 26.196], ["Al", 5.328, 13.565, 26.196], ["Al", 5.328, 1.179, 26.196], ["Ta", 4.769, 15.527, 15.482], ["Ta", 3.198, 1.814, 15.456], ["Ta", 1.418, 4.569, 15.469], ["Ta", 5.891, 7.269, 15.481], ["Ta", 4.493, 10.045, 15.378], ["Ta", 3.152, 12.828, 15.469], ["Ta", 1.711, 15.49, 15.462], ["Ta", 0.075, 1.784, 15.379], ["Ta", 4.472, 4.58, 15.456], ["Ta", 2.856, 7.233, 15.461], ["Ta", 1.371, 10.072, 15.453], ["Ta", 0.099, 12.839, 15.456], ["N", 4.605, 0.686, 14.165], ["N", 2.939, 3.747, 14.165], ["N", 1.346, 6.433, 14.169], ["N", 6.056, 8.943, 14.165], ["N", 4.613, 12.06, 14.151], ["N", 3.223, 14.694, 14.171], ["N", 1.698, 0.781, 14.383], ["N", 6.049, 3.8, 14.15], ["N", 4.452, 6.354, 14.081], ["N", 2.872, 9.038, 14.382], ["N", 1.63, 12.004, 14.168], ["N", 0.116, 14.613, 14.081], ["Ta", 2.98, 16.437, 12.834], ["Ta", 1.45, 2.568, 13.097], ["Ta", 0.043, 5.502, 12.736], ["Ta", 4.368, 8.232, 12.959], ["Ta", 3.118, 10.828, 13.098], ["Ta", 1.721, 13.801, 12.817], ["Ta", 0.201, 16.492, 12.959], ["Ta", 4.55, 2.636, 13.203], ["Ta", 2.85, 5.546, 12.813], ["Ta", 1.589, 8.18, 12.834], ["Ta", 0.018, 10.894, 13.202], ["Ta", 4.525, 13.76, 12.737], ["N", 3.055, 1.884, 11.806], ["N", 1.494, 4.299, 11.608], ["N", 5.981, 7.427, 11.694], ["N", 4.609, 10.027, 11.671], ["N", 3.073, 12.556, 11.604], ["N", 1.449, 15.463, 11.466], ["N", 6.051, 1.77, 11.671], ["N", 4.48, 4.43, 11.819], ["N", 3.121, 7.207, 11.463], ["N", 1.513, 10.142, 11.807], ["N", 0.09, 12.69, 11.82], ["N", 4.679, 15.684, 11.696], ["Ta", 1.678, 0.806, 10.412], ["Ta", 5.946, 3.57, 10.349], ["Ta", 4.699, 6.164, 10.392], ["Ta", 2.891, 9.063, 10.413], ["Ta", 1.395, 11.761, 10.342], ["Ta", 5.962, 14.423, 10.391], ["Ta", 4.427, 0.872, 10.365], ["Ta", 3.172, 3.504, 10.342], ["Ta", 1.413, 6.281, 10.399], ["Ta", 0.142, 9.13, 10.367], ["Ta", 4.716, 11.829, 10.35], ["Ta", 3.157, 14.538, 10.4], ["Ru", 0.669, 11.541, 17.55], ["Ru", 0.415, 15.648, 17.588], ["Ru", 0.843, 3.26, 17.525], ["Ru", 1.11, 7.392, 17.591], ["Ru", 3.72, 11.517, 17.525], ["Ru", 3.456, 15.65, 17.592], ["Ru", 3.894, 3.285, 17.55], ["Ru", 4.15, 7.39, 17.586], ["Al", 2.051, 13.615, 17.881], ["Al", 2.111, 1.17, 17.908], ["Al", 2.513, 5.358, 17.882], ["Al", 2.453, 9.427, 17.909], ["Al", 5.087, 13.617, 17.869], ["Al", 5.153, 1.169, 17.881], ["Al", 5.569, 5.36, 17.87], ["Al", 5.502, 9.425, 17.882], ["Ru", 0.652, 13.583, 19.869], ["Ru", 0.682, 1.169, 19.886], ["Ru", 0.864, 5.319, 19.866], ["Ru", 0.83, 9.435, 19.881], ["Ru", 3.7, 13.576, 19.866], ["Ru", 3.735, 1.177, 19.881], ["Ru", 3.912, 5.327, 19.869], ["Ru", 3.883, 9.426, 19.887], ["Al", 2.179, 15.631, 19.92], ["Al", 2.304, 3.255, 19.844], ["Al", 2.385, 7.375, 19.92], ["Al", 2.26, 11.512, 19.844], ["Al", 5.215, 15.63, 19.911], ["Al", 5.358, 3.255, 19.854], ["Al", 5.441, 7.373, 19.911], ["Al", 5.297, 11.512, 19.853], ["Ru", 0.714, 15.624, 22.008], ["Ru", 0.769, 3.239, 21.978], ["Ru", 0.801, 7.367, 22.008], ["Ru", 0.754, 11.5, 21.976], ["Ru", 3.763, 15.625, 22.008], ["Ru", 3.811, 3.244, 21.975], ["Ru", 3.85, 7.367, 22.008], ["Ru", 3.795, 11.496, 21.979], ["Al", 2.257, 1.18, 22.004], ["Al", 2.318, 5.302, 21.997], ["Al", 2.308, 9.437, 22.004], ["Al", 2.246, 13.56, 21.996], ["Al", 5.299, 1.182, 22.006], ["Al", 5.368, 5.299, 21.997], ["Al", 5.357, 9.439, 22.007], ["Al", 5.288, 13.557, 21.996]]}, "forms_with_N_moved_into_an_interface": {"method": "A separate search moved N from the plane just beneath the Ta face into the interface, and left vacancies. An N counts as moved if it ends beyond the outer Ta plane's mean height. In 360 relaxations, the learned potentials PET-MAD-XS and PET-MAD varied how many moved, their places and the crystals' translation. r²SCAN relaxed their lowest form for 3 counts of moved N. N wasn't taken from deeper planes or dissolved in a neighbour, so a lower form may well exist, and no barrier was calculated. The single points, transmissions and partings are made as for the given form, and the last two only where this one is lower.", "r²SCAN_energy_over_the_lowest_ideal_form_on_the_relaxations'_k_points_J_m2": {"1 N": 0.04, "2 N": -0.04, "3 N": 0.13}, "the_lowest": {"form": "At lower TaN | upper RuAl, 2 N, for a plane's 12, lie 0.9 to 1.0 Å beyond the mean height of the TaN's outer Ta plane, and 1.9 to 2.0 Å from the nearest atom (Al or Ru) of the other material.", "single_point_energy_over_the_given_form_J_m2": {"r²SCAN": -0.04, "PBEsol": -0.02, "RPBE": -0.04}, "work_of_adhesion_with_the_moved_N_left_on_the_TaN_J_m2": {"lower TaN | upper RuAl": {"r²SCAN": 4.49, "PBEsol": 4.67, "RPBE": 3.78}}, "notes": ["Its work is counted to a bare face that keeps that N, whereas the given form's is counted to the ideal one. So it can be the smaller though this stack is lower, and a cut that takes the N from the TaN wasn't tried.", "The TaN's distortion and the other material's face can change too, so the changes in energy and resistance needn't be the moved N's alone.", "r²SCAN gives this form or the given one moments, in separate searches, so part of their difference may be one of magnetic state.", "In r²SCAN, PBEsol and LAK: a crystal's potential in the slab strays from its bulk's by over 0.15 eV somewhere, so the slab may be too short."], "structure": {"about": "The relaxed slab. Its first 36 atoms and its next 32 are perfect crystal, which the lower and the upper lead continue.", "cell_A": [[6.0919, 0.0, 0.0], [0.0, 16.5144, 0.0], [0.0, 0.0, 33.0]], "atoms_A": [["N", 1.523, 2.573, 9.034], ["N", 0.0, 5.325, 9.034], ["N", 4.569, 8.077, 9.034], ["N", 3.046, 10.83, 9.034], ["N", 1.523, 13.582, 9.034], ["N", 0.0, 16.335, 9.034], ["N", 4.569, 2.573, 9.034], ["N", 3.046, 5.325, 9.034], ["N", 1.523, 8.077, 9.034], ["N", 0.0, 10.83, 9.034], ["N", 4.569, 13.582, 9.034], ["N", 3.046, 16.335, 9.034], ["Ta", 0.0, 1.625, 7.767], ["Ta", 4.569, 4.377, 7.767], ["Ta", 3.046, 7.13, 7.767], ["Ta", 1.523, 9.882, 7.767], ["Ta", 0.0, 12.635, 7.767], ["Ta", 4.569, 15.387, 7.767], ["Ta", 3.046, 1.625, 7.767], ["Ta", 1.523, 4.377, 7.767], ["Ta", 0.0, 7.13, 7.767], ["Ta", 4.569, 9.882, 7.767], ["Ta", 3.046, 12.635, 7.767], ["Ta", 1.523, 15.387, 7.767], ["N", 0.0, 3.43, 6.5], ["N", 4.569, 6.182, 6.5], ["N", 3.046, 8.935, 6.5], ["N", 1.523, 11.687, 6.5], ["N", 0.0, 14.44, 6.5], ["N", 4.569, 0.678, 6.5], ["N", 3.046, 3.43, 6.5], ["N", 1.523, 6.182, 6.5], ["N", 0.0, 8.935, 6.5], ["N", 4.569, 11.687, 6.5], ["N", 3.046, 14.44, 6.5], ["N", 1.523, 0.678, 6.5], ["Ru", 4.555, 15.341, 24.163], ["Ru", 4.555, 2.955, 24.163], ["Ru", 4.555, 7.084, 24.163], ["Ru", 4.555, 11.212, 24.163], ["Ru", 1.509, 15.341, 24.163], ["Ru", 1.509, 2.955, 24.163], ["Ru", 1.509, 7.084, 24.163], ["Ru", 1.509, 11.212, 24.163], ["Al", 6.078, 0.891, 24.163], ["Al", 6.078, 5.019, 24.163], ["Al", 6.078, 9.148, 24.163], ["Al", 6.078, 13.276, 24.163], ["Al", 3.032, 0.891, 24.163], ["Al", 3.032, 5.019, 24.163], ["Al", 3.032, 9.148, 24.163], ["Al", 3.032, 13.276, 24.163], ["Ru", 4.555, 0.891, 26.269], ["Ru", 4.555, 5.019, 26.269], ["Ru", 4.555, 9.148, 26.269], ["Ru", 4.555, 13.276, 26.269], ["Ru", 1.509, 0.891, 26.269], ["Ru", 1.509, 5.019, 26.269], ["Ru", 1.509, 9.148, 26.269], ["Ru", 1.509, 13.276, 26.269], ["Al", 6.078, 2.955, 26.269], ["Al", 6.078, 7.084, 26.269], ["Al", 6.078, 11.212, 26.269], ["Al", 6.078, 15.341, 26.269], ["Al", 3.032, 2.955, 26.269], ["Al", 3.032, 7.084, 26.269], ["Al", 3.032, 11.212, 26.269], ["Al", 3.032, 15.341, 26.269], ["Ta", 4.588, 15.225, 15.349], ["Ta", 3.089, 1.273, 15.519], ["Ta", 1.443, 4.121, 15.408], ["Ta", 6.085, 6.864, 15.608], ["Ta", 4.564, 9.846, 15.469], ["Ta", 3.036, 12.614, 15.437], ["Ta", 1.514, 15.244, 15.369], ["Ta", 6.082, 1.369, 15.402], ["Ta", 4.609, 4.127, 15.376], ["Ta", 3.017, 6.846, 15.619], ["Ta", 1.51, 9.829, 15.46], ["Ta", -0.002, 12.544, 15.312], ["N", 4.574, 0.587, 14.09], ["N", 3.056, 3.139, 14.197], ["N", 1.492, 6.266, 14.171], ["N", 6.076, 8.727, 14.407], ["N", 4.54, 11.609, 14.089], ["N", 3.046, 14.344, 14.135], ["N", 1.538, 0.595, 14.098], ["N", 1.576, 2.395, 16.389], ["N", 4.564, 6.192, 14.201], ["N", 3.046, 8.74, 14.406], ["N", 1.543, 11.61, 14.09], ["N", -0.002, 14.242, 16.484], ["Ta", 3.05, 16.14, 12.919], ["Ta", 1.435, 2.524, 12.942], ["Ta", 0.004, 5.062, 13.053], ["Ta", 4.566, 8.101, 12.963], ["Ta", 3.033, 10.535, 12.917], ["Ta", 1.414, 13.506, 12.998], ["Ta", -0.002, 15.988, 13.004], ["Ta", 4.716, 2.518, 12.981], ["Ta", 3.018, 5.107, 13.121], ["Ta", 1.513, 8.098, 12.963], ["Ta", -0.001, 10.486, 12.903], ["Ta", 4.682, 13.495, 12.994], ["N", 3.073, 1.503, 11.82], ["N", 1.548, 4.378, 11.61], ["N", 6.084, 6.96, 11.822], ["N", 4.56, 9.918, 11.457], ["N", 3.044, 12.481, 11.82], ["N", 1.541, 15.365, 11.554], ["N", 0.007, 1.383, 11.738], ["N", 4.528, 4.368, 11.638], ["N", 3.044, 6.945, 11.865], ["N", 1.525, 9.933, 11.443], ["N", 0.001, 12.397, 11.743], ["N", 4.558, 15.357, 11.552], ["Ta", 1.56, 0.838, 10.348], ["Ta", 6.082, 3.259, 10.428], ["Ta", 4.543, 6.325, 10.373], ["Ta", 3.042, 8.715, 10.444], ["Ta", 1.549, 11.846, 10.333], ["Ta", 0.007, 14.255, 10.412], ["Ta", 4.542, 0.833, 10.334], ["Ta", 3.054, 3.217, 10.397], ["Ta", 1.545, 6.325, 10.373], ["Ta", 0.001, 8.722, 10.439], ["Ta", 4.538, 11.847, 10.333], ["Ta", 3.042, 14.214, 10.389], ["Ru", 4.558, 8.965, 17.723], ["Ru", 4.56, 13.198, 17.589], ["Ru", 4.564, 1.01, 17.61], ["Ru", 4.53, 5.205, 17.61], ["Ru", 1.505, 8.9, 17.703], ["Ru", 1.52, 13.196, 17.593], ["Ru", 1.522, 0.874, 17.737], ["Ru", 1.517, 5.336, 17.596], ["Al", 0.007, 11.039, 17.782], ["Al", 6.064, 15.485, 17.955], ["Al", 0.013, 3.096, 17.855], ["Al", 6.025, 7.08, 18.294], ["Al", 3.019, 11.039, 17.796], ["Al", 3.048, 15.361, 17.817], ["Al", 2.989, 3.1, 17.887], ["Al", 3.081, 7.097, 18.302], ["Ru", 4.557, 11.222, 19.831], ["Ru", 4.543, 15.342, 19.88], ["Ru", 4.554, 2.98, 19.868], ["Ru", 4.555, 7.082, 20.198], ["Ru", 1.511, 11.222, 19.841], ["Ru", 1.525, 15.334, 19.884], ["Ru", 1.502, 2.981, 19.896], ["Ru", 1.506, 7.075, 20.161], ["Al", 6.081, 13.284, 19.923], ["Al", 6.081, 0.908, 19.946], ["Al", 6.076, 4.996, 19.973], ["Al", 6.084, 9.192, 19.981], ["Al", 3.034, 13.27, 19.865], ["Al", 3.036, 0.906, 19.912], ["Al", 3.028, 4.997, 19.988], ["Al", 3.027, 9.195, 19.98], ["Ru", 4.552, 13.279, 22.031], ["Ru", 4.552, 0.878, 22.039], ["Ru", 4.556, 4.999, 22.085], ["Ru", 4.553, 9.176, 22.072], ["Ru", 1.514, 13.269, 22.035], ["Ru", 1.513, 0.886, 22.043], ["Ru", 1.506, 4.989, 22.089], ["Ru", 1.512, 9.182, 22.073], ["Al", 6.085, 15.333, 22.032], ["Al", 6.067, 2.935, 22.046], ["Al", 0.001, 7.09, 22.191], ["Al", 6.073, 11.229, 22.024], ["Al", 3.027, 15.333, 22.043], ["Al", 3.041, 2.937, 22.042], ["Al", 3.017, 7.086, 22.191], ["Al", 3.039, 11.231, 22.016]]}}}, "run_times": ["r²SCAN relaxation of a bulk crystal, in our DFT code (2 atoms): 6 s on 8 vCPUs (AMD EPYC).", "r²SCAN relaxation of a bulk crystal, in our DFT code (2 atoms): 8 s on 16 vCPUs (AMD EPYC).", "r²SCAN relaxation of the bulk crystals on their common plane lattice, in our DFT code (2 atoms): 47 s on 16 vCPUs (Intel Xeon).", "search for the stack's forms with the learned potentials PET-MAD-XS and PET-MAD, 4 runs (176 atoms): 694 to 1,197 s each on 16 vCPUs (AMD EPYC, Intel Xeon).", "r²SCAN relaxation of the stack, in our DFT code, 8 runs (174 to 176 atoms): 39 to 174 s each on one H100.", "r²SCAN single point of a strained bulk crystal, in our DFT code (2 atoms): 80 s on 16 vCPUs (Intel Xeon).", "r²SCAN single point, in our DFT code, 6 runs (96 to 176 atoms): 64 to 203 s each on one H100.", "r²SCAN relaxation of one of the parted halves, in our DFT code, 2 runs (80 to 96 atoms): 81 to 1,015 s each on 16 vCPUs (AMD EPYC, Intel Xeon).", "r²SCAN single point, in our DFT code, in which at least one calculation stopped for want of memory, 2 runs: 533 to 567 s each on 16 vCPUs (AMD EPYC).", "PBEsol relaxation of a bulk crystal, in our DFT code, 2 runs (2 atoms): 12 s each on 16 vCPUs (AMD EPYC).", "PBEsol single point, in our DFT code, in which at least one calculation stopped for want of memory, 2 runs: 204 to 396 s each on 16 vCPUs (AMD EPYC).", "PBEsol single point, in our DFT code, 6 runs (80 to 176 atoms): 17 to 54 s each on one H100.", "RPBE relaxation of a bulk crystal, in our DFT code, 2 runs (2 atoms): 10 to 11 s each on 16 vCPUs (AMD EPYC).", "RPBE single point, in our DFT code, in which at least one calculation stopped for want of memory, 2 runs: 199 to 509 s each on 16 vCPUs (AMD EPYC, Intel Xeon).", "RPBE single point, in our DFT code, 6 runs (80 to 176 atoms): 17 to 65 s each on one H100.", "r²SCAN single point, in our DFT code, 2 runs (80 atoms): 2,310 to 3,786 s each on 16 vCPUs (Intel Xeon).", "r²SCAN transmission in our DFT code, 4 runs (328 to 364 atoms): 208 to 274 s each on one H100.", "PBEsol transmission in our DFT code, 3 runs (328 to 364 atoms): 181 to 207 s each on one H100.", "LAK transmission in our DFT code, 3 runs (328 to 364 atoms): 246 to 284 s each on one H100.", "transmission in our DFT code, with no result as it ran out of memory, 4 runs: 36 to 189 s each on one H100.", "PBEsol+SOC transmission in our DFT code, in which at least one calculation stopped for want of memory, 4 runs: 4 to 10 s each on 32 vCPUs (Intel Xeon).", "search for forms with N moved into an interface with the learned potentials PET-MAD-XS and PET-MAD (176 atoms): 728 s on 16 vCPUs (AMD EPYC).", "r²SCAN relaxation of one of the parted halves, in our DFT code, 2 runs (80 to 96 atoms): 10 to 22 s each on one H100.", "r²SCAN relaxation of the stack, in our DFT code, 3 runs (174 to 176 atoms): 544 to 777 s each on 32 vCPUs (AMD EPYC, Intel Xeon)."]}